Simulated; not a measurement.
{"formula": "RuAsSe", "space_group": "P2_1", "property": "self-trapping of a carrier as a small polaron", "of": {"carrier": "electron"}, "method": {"name": "r²SCAN supercell at one k-point, searched from several distortions in PBEsol, with the carrier's self-interaction avoided by taking its energy from an orbital of the distorted, neutral cell and its forces from a run with a twentieth of it, and corrected for the cell's size", "program": "VASP 6.6.1, with our DFT code for the permittivities, and pydefect 0.10.1 for the correction", "known_error": "In 34 cases in oxides and halides, of which only three were free holes, it agreed with measurement on whether a carrier traps itself."}, "caution": "Some of these results are doubtful; see the notes after them.", "values": {"trapping_energy_eV": null}, "structure": {"cell": {"a": 6.12, "b": 6.09, "c": 6.201, "beta": 112.98}, "sites": [["Ru", "2a", 0.2243, 0, 0.4571], ["Ru", "2a", 0.2247, 0.4985, 0.9591], ["As", "2a", 0.1553, 0.1397, 0.0737], ["As", "2a", 0.3501, 0.6332, 0.3758], ["Se", "2a", 0.1603, 0.3748, 0.5672], ["Se", "2a", 0.3461, 0.8808, 0.8799]], "relaxed_in": "r²SCAN", "starting_structure": "a calculated one from the Open Quantum Materials Database"}, "ground_state": {"method": "r²SCAN", "program": "our DFT code", "energy_above_hull_meV_per_atom": 33, "magnetic_order": "none"}, "notes_on_the_results": {"notes": ["The supercell has 72 atoms, and its images lie 11.5 Å apart. In that cell, at one mean-value k-point, away from Γ, VASP relaxed three starting distortions with PBEsol. In r²SCAN, at that k-point, the undistorted cell's lowest empty orbital is 74% on Ru, 16% on Se and 10% on As, counting only what lies within spheres about the atoms, which would miss much of it if it is s-like. The electron's level is the energy of the lowest empty orbital of the distorted, neutral cell.", "Self-trapping energy: not settled, since from one starting structure its level reached the other band edge, which a semilocal gap puts too near, and the method can't follow it there.", "No starting structure that finished left the electron localised.", "The remaining notes are on the crystal's structure and ground state.", "The crystal lies 33 meV per atom above another structure of this formula, one from our own calculations in space group P2_1/c.", "At its size, the gap in r²SCAN is typically 20 to 40% too narrow, by our tests, and can be under half the real one."]}, "run_times": {"this_property": ["Our DFT code, r²SCAN single point (12 atoms, 48 k-points): 19 s on 4 vCPUs (Intel Xeon).", "Our DFT code, r²SCAN DFPT Γ-point phonons, permittivity and Born charges with their ground state (12 atoms, 5×5×5 k-mesh, further k-points of its own for the field's response): 3.1 min on 16 vCPUs (Intel Xeon)."]}}